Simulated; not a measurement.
{"material": "amorphous Co₇₂Fe₁₈B₁₀", "nominal_atomic_percent": {"B": 10.0, "Co": 72.0, "Fe": 18.0}, "how_its_cells_were_made": "The learned potential PET-OMat-S 1.0 cooled 4 melts of about 100 atoms (starting temperature 2700 to 2900 K) at 78 to 230 K/ps, with its pressure corrected to DFT's, to 45% of their starting temperature, and then to 300 K in a few ps. VASP, in r²SCAN at one k-point, with collinear spin from a ferromagnetic start, then relaxed each glass's atoms and volume at 0 K. So fast a quench leaves more disorder than a real glass has, and the composition may really crystallise or unmix.", "cell": "Number 4 of 4. One cell's values scatter about the glass's.", "atoms_in_the_cell": {"B": 10, "Co": 72, "Fe": 18}, "structure": {"method": "A learned potential's quench, relaxed in r²SCAN by VASP.", "cubic_cell_side_angstrom": 10.211, "positions_angstrom": {"B": [[9.97, 0.6, 4.56], [8.38, 2.28, 7.64], [1.76, 2.78, 4.29], [7.4, 0.84, 7.87], [3.53, 3.65, 0.17], [4.59, 1.54, 2.06], [6.81, 9.12, 2.75], [3.1, 10.09, 4.36], [9.4, 6.07, 6.47], [1.42, 7.75, 4.82]], "Co": [[4.28, 3.63, 2.07], [3.74, 7.31, 7.03], [5.29, 3.65, 6.09], [2.28, 5.18, 0.96], [8.42, 7.81, 6.47], [1.5, 7.45, 0.28], [4.42, 0.03, 0.56], [8.19, 8.88, 8.47], [9.05, 7.26, 0.05], [6.52, 9.85, 6.64], [5.08, 2.27, 0.24], [2.47, 6.04, 8.79], [0.65, 1.74, 2.98], [8.85, 3.99, 6.62], [4.9, 6.29, 5.32], [10.0, 5.87, 2.05], [4.38, 5.62, 0.06], [3.57, 3.83, 4.5], [1.03, 9.42, 3.9], [0.9, 1.62, 9.73], [1.27, 6.72, 6.48], [4.91, 8.77, 5.4], [2.46, 5.91, 4.77], [5.52, 7.39, 3.17], [8.26, 1.67, 3.62], [5.44, 1.65, 7.87], [1.6, 7.01, 2.79], [9.25, 3.42, 9.19], [0.41, 4.94, 7.71], [1.59, 4.35, 3.11], [3.3, 1.54, 9.07], [0.35, 0.28, 1.3], [0.29, 5.47, 9.89], [6.59, 0.81, 1.8], [0.31, 2.36, 7.4], [6.21, 9.83, 9.25], [2.0, 8.32, 8.22], [9.92, 5.1, 4.7], [6.89, 3.32, 2.02], [9.3, 3.7, 2.88], [10.15, 8.35, 1.84], [9.17, 0.83, 8.88], [3.1, 2.38, 6.9], [7.85, 7.52, 2.02], [8.93, 0.57, 6.31], [5.85, 8.52, 1.07], [7.14, 7.95, 4.62], [6.36, 4.33, 9.93], [0.12, 9.19, 9.53], [6.85, 3.72, 7.81], [4.51, 0.96, 5.63], [7.02, 1.99, 5.99], [5.7, 4.75, 3.83], [4.08, 9.8, 7.82], [2.38, 9.74, 10.02], [6.7, 0.13, 4.41], [3.78, 5.76, 2.82], [5.39, 5.69, 7.95], [6.06, 5.72, 1.64], [6.14, 7.76, 7.4], [7.62, 3.74, 4.62], [3.21, 1.66, 3.53], [4.37, 7.94, 9.29], [4.38, 3.69, 8.55], [9.88, 2.59, 5.04], [6.68, 6.98, 9.79], [0.22, 9.04, 6.33], [2.56, 9.09, 6.02], [10.05, 7.29, 8.19], [2.61, 2.01, 1.16], [1.54, 0.38, 7.78], [3.3, 4.96, 6.85]], "Fe": [[4.8, 9.87, 3.08], [8.32, 4.89, 0.81], [0.57, 3.49, 1.02], [5.64, 2.24, 3.85], [1.46, 3.9, 5.94], [7.21, 1.96, 9.7], [8.79, 9.6, 3.32], [8.17, 5.73, 8.39], [8.14, 9.6, 0.66], [1.92, 3.6, 8.95], [2.53, 9.89, 2.19], [8.84, 1.94, 1.24], [3.34, 8.0, 3.92], [3.61, 7.7, 1.36], [1.62, 1.09, 5.47], [9.59, 7.4, 4.34], [7.85, 5.71, 3.38], [7.17, 5.71, 5.98]]}}, "density": {"method": "The volume that VASP's r²SCAN gave after the learned potential's quench.", "known_error": "Against 31 measured amorphous metals it was 3% high on average, and its root-mean-square error in a change was 9%.", "g_per_cm3": 8.35}}